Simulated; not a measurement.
{"material": "TiB on β-Ga₂O₃(001)", "family": "contacts to zinc oxide and gallium oxide", "design": {"semiconductor": "beta-Ga2O3", "face": "(001)", "contact": "TiB"}, "name": "TiB on β-Ga₂O₃(001)", "semiconductor": "beta-Ga2O3", "semiconductor_face": "(001)", "contact": "TiB", "contact_structure": "relaxed from COD 9008946", "contact_space_group": "Pnma", "spin": "none, so any magnetic order is left out", "terminating_element": null, "segregated_element": null, "method": "Periodic cells of alternating semiconductor and contact, each with two interfaces and its own orientation of the contact, which takes the strain. The learned potential PET-MAD chose each cell's endings and arrangement. The DFT code then relaxed all but the semiconductor's middle in r²SCAN (PAW, 480 eV). A barrier joins r²SCAN's Fermi level to the bulk's HSE06 band edges through the electrostatic potential in that middle. It and the interface energy are means of the cell's two interfaces. The interface energy is against the bulk semiconductor and the strained contact, whose strain energy is the learned potential's, at the chemical potentials given, which are in the middle of any range that is left free, and against the pure element for any added atoms. That with no reservoir has each cell at the potentials that favour it least, of those that the two crystals allow. A relaxation has settled once its forces are under 0.12 eV/Å and the next step promises under 0.03 eV, or once they are under 0.35 eV/Å and two steps have gained under 0.03 eV.", "check_against_measurements": {"summary": "This method failed its comparison with measurements on such contacts. Against published electron barriers of 28 contacts on ZnO and β-Ga₂O₃, it was 0.57 eV off (root mean square), and 0.28 eV too low on average. The difference between two contacts was 0.75 eV off, which is worse than the 0.25 eV of predicting none, as it makes barriers vary with the metal far more than measured ones do. Compounds and interface energies are unchecked. That comparison came before the search was made to favour stoichiometric faces, and a rerun of most of its cases was still worse than predicting none. The calculated gaps of ZnO and β-Ga₂O₃ are only 2.50 and 4.19 eV, against a measured 3.35 (as quoted in Allen's thesis, University of Canterbury, 2008) and 4.88 (as quoted by Mock et al., Physical Review B 96, 245205, 2017), so hole barriers are probably too low. So these values are this method's, and aren't known to be a real contact's.", "properties": {}}, "notes": ["every interface is clean and at 0 K; the search lets the outer 3 to 4 Å of each crystal mix, which for a reactive metal can take up most or all of the contact, as that may be only 11 Å thick", "the search is short and can miss the lowest arrangement, and the barriers have no image lowering or band bending", "the k-mesh is shifted to leave out the zone's centre, so states at a band's very edge aren't sampled; a negative barrier means that the Fermi level lies in the band, and its size is rough", "in choosing the cells, any more or less O than a stoichiometric face has was priced at whichever end of the semiconductor's range of chemical potentials favours it least"], "caution": "Some of these results are doubtful; see the notes after them.", "electron_barrier_eV": -0.13, "hole_barrier_eV": 4.32, "hse06_band_gap_eV": 4.19, "interface_energy_J_per_m2": -1.72, "interface_energy_with_no_reservoir_J_per_m2": 1.31, "values_are": "means over the cells", "cells_without_a_result": 0, "barrier_standard_error_eV": 0.36, "barrier_standard_error_is": "from the difference between a cell's two interfaces", "chemical_potentials_against_the_elements_eV": {"Ga": -2.61, "O": -1.74, "Ti": -0.9, "B": -0.9}, "cells": [{"contact_face": "(100)", "contact_strains_percent": [0.5, 0.0], "area_angstrom2": 55.9, "formula": "B40Ga48O80Ti48", "electron_barrier_eV": -0.13, "hole_barrier_eV": 4.32, "interface_energy_J_per_m2": -1.72, "rough_electron_barriers_at_the_semiconductors_upper_and_lower_faces_from_the_field_in_its_middle_eV": [-0.49, 0.23], "k_mesh": [4, 4, 1], "largest_force_eV_per_angstrom": 0.062, "relaxation_settled": true, "thickest_mixed_layer_angstrom": 0.0, "contact_atoms": 88, "contact_atoms_over_3.6_angstrom_from_the_semiconductors": 54, "structure_from_the_learned_potential": {"lattice_angstrom": [[4.557, 6.128, 0.0], [-4.557, 6.128, 0.0], [1.949, 0.608, 41.004]], "species": ["Ti", "Ti", "Ti", "Ti", "B", "B", "B", "B", "B", "B", "B", "B", "Ti", "Ti", "Ti", "Ti", "Ti", "Ti", "Ti", "O", "Ti", "O", "O", "O", "O", "O", "O", "Ga", "O", "Ga", "Ga", "O", "O", "Ga", "Ga", "Ga", "O", "O", "O", "O", "O", "O", "Ga", "Ga", "Ga", "O", "O", "O", "Ga", "Ga", "Ga", "O", "O", "O", "O", "O", "O", "Ga", "Ga", "Ga", "O", "O", "O", "Ga", "Ga", "Ga", "O", "O", "O", "O", "O", "O", "Ga", "Ga", "Ga", "O", "O", "O", "Ga", "Ga", "Ga", "O", "O", "O", "O", "O", "O", "Ga", "Ga", "Ga", "O", "O", "O", "Ga", "Ga", "Ga", "O", "O", "O", "O", "O", "O", "Ga", "Ga", "Ga", "O", "O", "O", "Ga", "Ga", "Ga", "O", "O", "O", "O", "O", "O", "Ga", "Ga", "Ga", "O", "O", "O", "Ga", "Ga", "Ga", "O", "O", "O", "O", "O", "O", "Ga", "Ga", "O", "Ga", "Ga", "Ga", "O", "O", "Ga", "O", "O", "O", "O", "O", "O", "O", "Ti", "Ti", "Ti", "Ti", "Ti", "Ti", "Ti", "Ti", "B", "B", "B", "B", "B", "B", "B", "B", "Ti", "Ti", "Ti", "Ti", "Ti", "Ti", "Ti", "Ti", "B", "B", "B", "B", "B", "B", "B", "B", "Ti", "Ti", "Ti", "Ti", "Ti", "Ti", "Ti", "Ti", "B", "B", "B", "B", "B", "B", "B", "B", "Ti", "Ti", "Ti", "Ti", "Ti", "Ti", "Ti", "Ti", "B", "B", "B", "B", "B", "B", "B", "B", "Ti", "Ti", "Ti", "Ti"], "cartesian_positions_angstrom": [[2.641, 5.478, -15.756], [2.639, 8.587, -15.7], [-1.922, 8.52, -15.693], [-1.931, 5.463, -15.67], [0.255, 5.48, -14.871], [0.258, 2.398, -14.777], [0.236, 8.586, -14.76], [0.218, 11.583, -14.716], [-0.58, 7.01, -14.495], [3.843, 7.008, -14.482], [-0.713, 10.082, -14.44], [-0.594, 3.961, -14.434], [1.564, 7.059, -13.742], [1.542, 3.941, -13.58], [-3.052, 6.96, -13.559], [1.498, 10.031, -13.384], [-0.869, 8.519, -12.674], [-0.637, 2.406, -12.65], [3.613, 5.549, -12.506], [1.569, 5.622, -12.505], [-0.499, 5.528, -12.5], [-1.798, 6.901, -12.112], [0.318, 0.812, -12.028], [-1.685, 3.955, -11.808], [0.144, 10.064, -11.782], [-0.055, 6.047, -10.598], [3.104, 6.049, -10.586], [1.502, 3.425, -10.56], [-1.488, 8.493, -10.077], [-1.612, 3.382, -10.018], [0.048, 9.497, -9.996], [-0.064, 2.398, -10.04], [1.505, 8.377, -9.876], [1.524, 6.41, -9.608], [-1.379, 6.682, -9.408], [-0.143, 0.569, -9.41], [1.518, 4.573, -8.886], [-1.62, 4.75, -8.818], [0.082, 10.87, -8.805], [-3.044, 6.852, -8.336], [0.027, 6.729, -8.083], [3.006, 6.732, -8.078], [3.024, 4.824, -7.438], [0.017, 4.821, -7.439], [-3.043, 4.847, -7.384], [-1.48, 9.032, -7.221], [-0.041, 2.909, -7.208], [1.518, 9.061, -7.134], [-3.04, 8.123, -6.858], [0.019, 8.061, -6.766], [3.017, 8.063, -6.765], [-1.516, 5.219, -6.284], [-0.005, 11.352, -6.279], [1.52, 5.148, -6.289], [3.034, 7.592, -5.026], [0.002, 7.592, -5.028], [-3.038, 7.635, -5.098], [-1.519, 4.751, -4.484], [0.0, 10.878, -4.484], [1.519, 4.751, -4.484], [-1.519, 9.885, -4.196], [0.0, 3.757, -4.196], [1.519, 9.885, -4.196], [-1.519, 7.976, -3.866], [0.0, 1.848, -3.866], [1.519, 7.976, -3.866], [-1.519, 6.085, -3.178], [0.0, 12.213, -3.178], [1.519, 6.085, -3.178], [3.038, 8.141, -2.462], [0.0, 8.141, -2.462], [-3.038, 8.141, -2.462], [3.038, 6.251, -1.775], [0.0, 6.251, -1.775], [-3.038, 6.251, -1.775], [3.038, 4.341, -1.445], [0.0, 4.341, -1.445], [-3.038, 4.341, -1.445], [-1.519, 3.348, -1.156], [0.0, 9.476, -1.156], [1.519, 3.348, -1.156], [-1.519, 6.604, -0.616], [0.0, 0.476, -0.616], [1.519, 6.604, -0.616], [-1.519, 2.88, 0.616], [0.0, 9.008, 0.616], [1.519, 2.88, 0.616], [-1.519, 6.136, 1.156], [0.0, 0.008, 1.156], [1.519, 6.136, 1.156], [3.038, 5.143, 1.445], [0.0, 5.143, 1.445], [-3.038, 5.143, 1.445], [-1.519, 9.361, 1.775], [0.0, 3.233, 1.775], [1.519, 9.361, 1.775], [-1.519, 7.471, 2.462], [0.0, 1.343, 2.462], [1.519, 7.471, 2.462], [-1.519, 3.399, 3.178], [0.0, 9.527, 3.178], [1.519, 3.399, 3.178], [3.038, 7.636, 3.866], [0.0, 7.636, 3.866], [-3.038, 7.636, 3.866], [3.038, 5.727, 4.196], [0.0, 5.727, 4.196], [-3.038, 5.727, 4.196], [-1.519, 4.734, 4.484], [0.0, 10.861, 4.484], [1.519, 4.734, 4.484], [-1.526, 8.027, 5.059], [-0.0, 1.837, 5.093], [1.526, 8.031, 5.057], [-1.542, 4.239, 6.266], [0.001, 10.422, 6.314], [1.541, 4.23, 6.26], [-0.0, 1.334, 6.834], [1.522, 7.579, 6.806], [-1.519, 7.571, 6.807], [0.004, 6.543, 7.036], [3.007, 6.544, 7.241], [-3.009, 6.546, 7.245], [0.002, 4.633, 7.3], [3.044, 4.613, 7.437], [-3.046, 4.617, 7.446], [0.0, 2.728, 8.179], [1.576, 8.89, 8.215], [-1.568, 8.887, 8.217], [1.488, 4.768, 8.774], [-1.482, 4.773, 8.79], [0.001, 10.882, 8.988], [1.47, 2.898, 9.436], [-1.468, 2.912, 9.453], [0.009, 7.255, 9.498], [0.004, 9.112, 9.759], [1.508, 6.275, 9.766], [-1.474, 6.267, 9.804], [3.084, 7.191, 9.968], [-3.058, 7.177, 9.984], [0.004, 12.097, 10.565], [1.202, 3.374, 11.247], [-1.143, 3.392, 11.266], [1.179, 9.052, 11.314], [-1.122, 9.024, 11.368], [1.359, 6.057, 11.576], [-1.304, 6.08, 11.622], [-0.011, 1.354, 12.045], [-2.482, 7.716, 12.168], [2.493, 7.712, 12.165], [-2.379, 4.525, 12.239], [2.432, 4.513, 12.254], [0.025, 3.124, 12.998], [0.041, 9.075, 13.04], [0.044, 6.122, 13.099], [-0.01, 12.166, 13.288], [2.234, 9.152, 14.024], [2.163, 3.022, 14.032], [-2.437, 6.103, 14.067], [2.268, 6.1, 14.067], [1.335, 7.617, 14.307], [1.302, 4.582, 14.317], [-3.27, 4.522, 14.375], [-3.277, 7.643, 14.434], [-1.083, 4.589, 15.236], [-1.085, 7.61, 15.241], [-1.093, 10.652, 15.295], [-1.091, 1.51, 15.31], [-3.396, 6.084, 16.183], [1.173, 3.044, 16.16], [1.171, 6.094, 16.147], [1.179, 9.144, 16.15], [3.566, 6.09, 17.075], [-0.992, 3.037, 17.055], [-0.994, 6.094, 17.049], [-0.992, 9.146, 17.055], [-0.077, 1.499, 17.43], [-0.083, 4.564, 17.411], [-0.079, 7.619, 17.41], [-0.078, 10.68, 17.426], [2.309, 7.622, 18.319], [-2.245, 4.558, 18.323], [-2.244, 7.621, 18.324], [2.31, 4.557, 18.32], [0.038, 12.218, 19.206], [0.036, 3.029, 19.203], [0.034, 6.09, 19.201], [0.035, 9.151, 19.203], [2.199, 6.09, 20.105], [2.2, 9.155, 20.107], [-2.356, 6.09, 20.11], [2.201, 3.025, 20.108], [-3.265, 7.623, 20.472], [1.29, 4.559, 20.468], [1.29, 7.622, 20.468], [-3.265, 4.558, 20.471], [3.456, 7.624, 21.368], [-1.098, 4.56, 21.373], [-1.099, 7.619, 21.373], [-1.1, 10.683, 21.369], [-3.372, 6.089, 22.26], [1.182, 3.026, 22.257], [1.178, 6.089, 22.252], [1.181, 9.152, 22.256], [3.566, 6.09, 23.139], [-0.987, 3.034, 23.154], [-0.986, 6.088, 23.167], [-0.987, 9.147, 23.156], [-0.074, 1.5, 23.5], [-0.073, 4.563, 23.526], [-0.074, 7.613, 23.522], [-0.074, 10.678, 23.508], [2.329, 7.634, 24.395], [-2.247, 4.562, 24.437], [-2.234, 7.61, 24.43], [2.321, 4.544, 24.412]]}, "structure_relaxed_in_r2scan": {"lattice_angstrom": [[4.557, 6.128, 0.0], [-4.557, 6.128, 0.0], [1.948, 0.588, 41.05]], "species": ["Ti", "Ti", "Ti", "Ti", "B", "B", "B", "B", "B", "B", "B", "B", "Ti", "Ti", "Ti", "Ti", "Ti", "Ti", "Ti", "O", "Ti", "O", "O", "O", "O", "O", "O", "Ga", "O", "Ga", "Ga", "O", "O", "Ga", "Ga", "Ga", "O", "O", "O", "O", "O", "O", "Ga", "Ga", "Ga", "O", "O", "O", "Ga", "Ga", "Ga", "O", "O", "O", "O", "O", "O", "Ga", "Ga", "Ga", "O", "O", "O", "Ga", "Ga", "Ga", "O", "O", "O", "O", "O", "O", "Ga", "Ga", "Ga", "O", "O", "O", "Ga", "Ga", "Ga", "O", "O", "O", "O", "O", "O", "Ga", "Ga", "Ga", "O", "O", "O", "Ga", "Ga", "Ga", "O", "O", "O", "O", "O", "O", "Ga", "Ga", "Ga", "O", "O", "O", "Ga", "Ga", "Ga", "O", "O", "O", "O", "O", "O", "Ga", "Ga", "Ga", "O", "O", "O", "Ga", "Ga", "Ga", "O", "O", "O", "O", "O", "O", "Ga", "Ga", "O", "Ga", "Ga", "Ga", "O", "O", "Ga", "O", "O", "O", "O", "O", "O", "O", "Ti", "Ti", "Ti", "Ti", "Ti", "Ti", "Ti", "Ti", "B", "B", "B", "B", "B", "B", "B", "B", "Ti", "Ti", "Ti", "Ti", "Ti", "Ti", "Ti", "Ti", "B", "B", "B", "B", "B", "B", "B", "B", "Ti", "Ti", "Ti", "Ti", "Ti", "Ti", "Ti", "Ti", "B", "B", "B", "B", "B", "B", "B", "B", "Ti", "Ti", "Ti", "Ti", "Ti", "Ti", "Ti", "Ti", "B", "B", "B", "B", "B", "B", "B", "B", "Ti", "Ti", "Ti", "Ti"], "cartesian_positions_angstrom": [[2.627, 5.5, -15.801], [2.627, 8.593, -15.754], [-1.931, 8.552, -15.74], [-1.934, 5.489, -15.723], [0.245, 5.505, -14.928], [0.242, 2.418, -14.838], [0.226, 8.604, -14.832], [0.2, 11.606, -14.759], [-0.598, 7.035, -14.558], [3.841, 7.029, -14.558], [-0.714, 10.102, -14.493], [-0.608, 3.979, -14.495], [1.543, 7.07, -13.761], [1.524, 3.98, -13.63], [-3.059, 6.975, -13.598], [1.491, 10.058, -13.414], [-0.851, 8.534, -12.739], [-0.696, 2.432, -12.742], [3.617, 5.586, -12.54], [1.561, 5.634, -12.516], [-0.527, 5.574, -12.531], [-1.807, 6.959, -12.13], [0.278, 0.896, -12.091], [-1.678, 3.946, -11.822], [0.135, 10.054, -11.813], [-0.081, 6.03, -10.597], [3.143, 6.031, -10.584], [1.52, 3.311, -10.688], [-1.486, 8.475, -9.963], [-1.576, 3.357, -10.036], [0.05, 9.475, -10.028], [-0.032, 2.377, -9.935], [1.521, 8.357, -9.882], [1.53, 6.375, -9.686], [-1.365, 6.668, -9.384], [-0.146, 0.558, -9.38], [1.523, 4.631, -8.805], [-1.609, 4.722, -8.808], [0.089, 10.839, -8.8], [-3.039, 6.808, -8.267], [0.0, 6.737, -8.045], [3.044, 6.74, -8.041], [3.002, 4.835, -7.446], [0.044, 4.835, -7.444], [-3.039, 4.847, -7.4], [-1.494, 9.054, -7.124], [-0.022, 2.93, -7.115], [1.521, 9.064, -7.087], [-3.037, 8.106, -6.851], [0.014, 8.072, -6.766], [3.027, 8.074, -6.764], [-1.515, 5.209, -6.268], [-0.002, 11.338, -6.265], [1.522, 5.2, -6.245], [3.036, 7.612, -5.003], [0.003, 7.612, -5.005], [-3.038, 7.635, -5.062], [-1.519, 4.751, -4.484], [0.0, 10.878, -4.484], [1.519, 4.751, -4.484], [-1.519, 9.885, -4.196], [0.0, 3.757, -4.196], [1.519, 9.885, -4.196], [-1.519, 7.976, -3.866], [0.0, 1.848, -3.866], [1.519, 7.976, -3.866], [-1.519, 6.085, -3.178], [0.0, 12.213, -3.178], [1.519, 6.085, -3.178], [3.038, 8.141, -2.462], [0.0, 8.141, -2.462], [-3.038, 8.141, -2.462], [3.038, 6.251, -1.775], [0.0, 6.251, -1.775], [-3.038, 6.251, -1.775], [3.038, 4.341, -1.445], [0.0, 4.341, -1.445], [-3.038, 4.341, -1.445], [-1.519, 3.348, -1.156], [0.0, 9.476, -1.156], [1.519, 3.348, -1.156], [-1.519, 6.604, -0.616], [0.0, 0.476, -0.616], [1.519, 6.604, -0.616], [-1.519, 2.88, 0.616], [0.0, 9.008, 0.616], [1.519, 2.88, 0.616], [-1.519, 6.136, 1.156], [0.0, 0.008, 1.156], [1.519, 6.136, 1.156], [3.038, 5.143, 1.445], [0.0, 5.143, 1.445], [-3.038, 5.143, 1.445], [-1.519, 9.361, 1.775], [0.0, 3.233, 1.775], [1.519, 9.361, 1.775], [-1.519, 7.471, 2.462], [0.0, 1.343, 2.462], [1.519, 7.471, 2.462], [-1.519, 3.399, 3.178], [0.0, 9.527, 3.178], [1.519, 3.399, 3.178], [3.038, 7.636, 3.866], [0.0, 7.636, 3.866], [-3.038, 7.636, 3.866], [3.038, 5.727, 4.196], [0.0, 5.727, 4.196], [-3.038, 5.727, 4.196], [-1.519, 4.734, 4.484], [0.0, 10.861, 4.484], [1.519, 4.734, 4.484], [-1.526, 8.007, 5.032], [-0.0, 1.834, 5.064], [1.526, 8.008, 5.032], [-1.534, 4.247, 6.251], [0.002, 10.402, 6.287], [1.539, 4.242, 6.249], [0.0, 1.349, 6.834], [1.526, 7.578, 6.807], [-1.523, 7.574, 6.807], [0.003, 6.549, 6.999], [3.018, 6.534, 7.186], [-3.017, 6.536, 7.188], [0.004, 4.64, 7.311], [3.058, 4.602, 7.449], [-3.053, 4.607, 7.452], [0.006, 2.734, 8.166], [1.614, 8.89, 8.18], [-1.602, 8.884, 8.185], [1.484, 4.787, 8.761], [-1.474, 4.796, 8.765], [0.005, 10.848, 8.95], [1.47, 2.893, 9.439], [-1.462, 2.905, 9.438], [0.016, 7.279, 9.486], [0.005, 9.129, 9.829], [1.503, 6.278, 9.79], [-1.468, 6.281, 9.804], [3.065, 7.201, 9.955], [-3.042, 7.188, 9.973], [-0.007, 12.064, 10.64], [1.206, 3.386, 11.235], [-1.149, 3.399, 11.224], [1.18, 9.054, 11.372], [-1.131, 9.0, 11.4], [1.342, 6.072, 11.599], [-1.282, 6.094, 11.619], [-0.006, 1.354, 12.033], [-2.499, 7.679, 12.171], [2.514, 7.692, 12.169], [-2.326, 4.529, 12.28], [2.401, 4.513, 12.281], [0.025, 3.104, 13.016], [0.044, 9.098, 13.044], [0.035, 6.119, 13.113], [-0.004, 12.156, 13.302], [2.242, 9.146, 14.041], [2.166, 3.018, 14.045], [-2.429, 6.098, 14.08], [2.256, 6.097, 14.089], [1.336, 7.618, 14.316], [1.304, 4.578, 14.33], [-3.263, 4.518, 14.39], [-3.285, 7.633, 14.451], [-1.082, 4.583, 15.246], [-1.092, 7.61, 15.255], [-1.089, 10.667, 15.292], [-1.074, 1.499, 15.317], [-3.388, 6.082, 16.181], [1.172, 3.037, 16.157], [1.174, 6.096, 16.152], [1.18, 9.144, 16.15], [3.568, 6.089, 17.074], [-0.991, 3.034, 17.059], [-0.992, 6.093, 17.052], [-0.991, 9.146, 17.054], [-0.084, 1.495, 17.443], [-0.086, 4.563, 17.419], [-0.086, 7.618, 17.415], [-0.082, 10.68, 17.436], [2.304, 7.621, 18.317], [-2.255, 4.561, 18.325], [-2.25, 7.617, 18.323], [2.303, 4.556, 18.32], [0.029, 12.216, 19.21], [0.028, 3.031, 19.207], [0.025, 6.089, 19.203], [0.026, 9.149, 19.206], [2.193, 6.088, 20.098], [2.194, 9.154, 20.099], [-2.366, 6.089, 20.103], [2.194, 3.025, 20.101], [-3.267, 7.623, 20.477], [1.291, 4.556, 20.474], [1.29, 7.621, 20.472], [-3.267, 4.555, 20.477], [3.454, 7.622, 21.365], [-1.099, 4.56, 21.372], [-1.099, 7.619, 21.374], [-1.101, 10.681, 21.369], [-3.374, 6.09, 22.26], [1.184, 3.026, 22.255], [1.181, 6.09, 22.252], [1.184, 9.148, 22.254], [3.569, 6.089, 23.129], [-0.988, 3.032, 23.142], [-0.987, 6.089, 23.157], [-0.985, 9.147, 23.149], [-0.084, 1.499, 23.505], [-0.083, 4.562, 23.528], [-0.081, 7.615, 23.528], [-0.083, 10.679, 23.514], [2.31, 7.635, 24.396], [-2.256, 4.562, 24.436], [-2.245, 7.611, 24.427], [2.304, 4.55, 24.413]]}}], "notes_on_the_results": {"notes": ["in cell 1 one or more of the contact's atoms have at least four O neighbours, as in their oxide, which the mixed layer's thickness can miss; the barrier is that of this reacted interface", "in cell 1 the two interfaces together hold much more O than the semiconductor's formula gives, as the search could add and remove atoms; a real contact with less O to draw on could have another barrier", "at electron barriers under 0.31 eV the Fermi level is inside r²SCAN's own conduction band, whose electrons may hold the barrier up", "a negative interface energy may mean that the two crystals gain by reacting, or may come from where a free chemical potential was put in its range. The barrier is that of the arrangements found, and another search could give a different one", "the search could add or remove atoms at the chemical potentials given, as if from a reservoir, and the interface energy includes what that gained; had the two crystals been their only source, with pure elements left over, the same cells would give 1.31 J/m², or less if those elements reacted in turn", "the valence edge is the highest level on the k-mesh, without spin–orbit coupling, so the gap and the hole barrier may be a little over this method's converged values"]}, "run_times": ["structure search with the learned potential PET-MAD, 2 runs (201 to 216 atoms): 674 to 949 s each on 16 vCPUs (AMD EPYC, Intel Xeon).", "r²SCAN relaxation (216 atoms): 287 s on 16 vCPUs (AMD EPYC).", "r²SCAN single point (216 atoms): 2,030 s on 16 vCPUs (AMD EPYC)."]}